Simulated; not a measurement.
{"formula": "Hg2SO4", "space_group": "P2/c", "property": "Seebeck coefficient against doping and temperature", "of": {"carriers": "electrons"}, "method": {"name": "Boltzmann equation at a constant relaxation time, on HSE06's bands with spin–orbit coupling, as our own script fitted them to its levels and r²SCAN's", "program": "The DFT code and BoltzTraP2 26.3.1", "known_error": "In our only tests with gaps over 1 eV in r²SCAN, on three oxides and TiCoSb, whose gaps reach 2.2 eV, it fell short of all 14 measured coefficients, typically by a third. Our checks add no k-points between the lines that a note describes, so a value can occasionally be off by several times what they show, above all where many bands cross near an edge, as in a supercell."}, "notes": ["Each mass is that of one parabolic band with as many electrons and the same conductivity or Seebeck coefficient.", "The values without an axis are for grains of all orientations side by side. In so low a symmetry the axes are the conductivity's principal ones, which are found anew at each doping and temperature.", "While one sign of carrier conducts, the coefficient depends on how the relaxation time changes with energy, and not on its length. The second set of values has scattering in proportion to the density of states, which in doped crystals missed measurements by more, nearly always falling short, and sometimes had the wrong sign.", "The highest power factor is sought among the dopings of 10¹⁷ to 10²¹ per cm³ that give the coefficient the carriers' own sign, and leave the Fermi level within 0.5 eV of the gap.", "Doping only moves the Fermi level in the static crystal's bands, which is crude at 10²¹ per cm³. Phonon drag and polarons are left out, and whether the crystal can be so doped or so heated isn't calculated.", "The remaining notes are on the crystal's structure and ground state.", "The gap in r²SCAN+rVV10 is typically 20 to 30% too narrow, by our tests."], "caution": "Some of these results are doubtful; see the notes after them.", "structure": {"cell": {"a": 6.309, "b": 4.366, "c": 8.332, "beta": 92.38}, "sites": [["Hg", "4g", 0.3089, 0.061, 0.0267], ["S", "2e", 0, 0.4402, 0.25], ["O", "4g", 0.0025, 0.2343, 0.1043], ["O", "4g", 0.1961, 0.3811, 0.7595]], "relaxed_in": "r²SCAN+rVV10", "starting_structure": "a measured one from the Crystallography Open Database"}, "values": {"net_doping_per_cm3": [1e+18, 1e+19, 1e+20, 1e+21], "seebeck_coefficient_microvolt_per_K": {"300 K": [-390, -199, -62, null], "600 K": [-479, -284, -114, null], "900 K": [-533, -336, -155, null]}, "seebeck_coefficient_with_scattering_by_density_of_states_microvolt_per_K": {"300 K": [-348, -160, -39, null], "600 K": [-432, -238, -77, null], "900 K": [-482, -286, -109, null]}, "seebeck_coefficient_by_axis_microvolt_per_K": {"best conducting": {"300 K": [-390, -199, -62, null], "600 K": [-480, -284, -115, null], "900 K": [-533, -337, -155, null]}, "second": {"300 K": [-390, -199, -62, null], "600 K": [-479, -284, -114, null], "900 K": [-532, -336, -154, null]}, "third": {"300 K": [-390, -199, -62, null], "600 K": [-479, -284, -114, null], "900 K": [-532, -336, -154, null]}}, "conductivity_over_relaxation_time_1e18_per_ohm_m_s": {"300 K": [0.07, 0.7, 6.5, null], "600 K": [0.068, 0.67, 6.4, null], "900 K": [0.065, 0.65, 6.2, null]}, "conductivity_over_relaxation_time_by_axis_1e18_per_ohm_m_s": {"best conducting": {"300 K": [0.12, 1.2, 11, null], "600 K": [0.12, 1.2, 11, null], "900 K": [0.11, 1.1, 11, null]}, "second": {"300 K": [0.047, 0.47, 4.3, null], "600 K": [0.045, 0.45, 4.2, null], "900 K": [0.043, 0.43, 4.1, null]}, "third": {"300 K": [0.043, 0.43, 4.0, null], "600 K": [0.041, 0.41, 3.9, null], "900 K": [0.04, 0.39, 3.8, null]}}, "fermi_level_above_the_conduction_band_bottom_eV": {"300 K": [-0.05, 0.02, 0.17, null], "600 K": [-0.16, -0.03, 0.15, null], "900 K": [-0.29, -0.1, 0.13, null]}, "conductivity_mass_in_electron_masses": {"300 K": [0.4, 0.4, 0.43, null], "600 K": [0.42, 0.42, 0.44, null], "900 K": [0.43, 0.44, 0.45, null]}, "seebeck_mass_in_electron_masses": {"300 K": [0.45, 0.44, 0.46, null], "600 K": [0.45, 0.45, 0.46, null], "900 K": [0.45, 0.45, 0.46, null]}, "highest_power_factor_over_relaxation_time_1e10_W_per_m_K2_s": {"300 K": 3.1, "600 K": 8.5, "900 K": 15}, "doping_at_that_power_factor_per_cm3": {"300 K": 2e+19, "600 K": 7e+19, "900 K": 1e+20}, "seebeck_coefficient_at_that_power_factor_microvolt_per_K": {"300 K": -136, "600 K": -136, "900 K": -139}, "gap_of_these_bands_eV": 3.15}, "ground_state": {"method": "r²SCAN+rVV10", "program": "dft", "energy_above_hull_meV_per_atom": 0, "magnetic_order": "none"}, "notes_on_the_results": {"notes": ["The bands are r²SCAN's, corrected by a fit to HSE06's own levels at 38 k-points. Near the edges the fit misses a point that is left out of it by about 6 meV, on average.", "The bands have a gap of 3.15 eV, against a gap of 2.42 eV in r²SCAN with spin–orbit coupling.", "Within 0.3 eV of their bottom, the conduction bands have minima at the zone-boundary point k = (0.5, 0, 0) (one valley). Here k is in the reciprocal axes of the conventional cell. Valleys with a barrier of under 15 meV between them count as one. Where two bands cross, the interpolation can make the crossing look like a valley.", "The sums count the calculated bands' states within 1.2 eV of the band edges, with BoltzTraP2's limit on the Fermi function's argument (fd._FD_XMAX) set to 60. For the second set, our script finds the mean squared velocity at each energy in bins of 0.005 meV, on up to eight randomly shifted k-meshes.", "BoltzTraP2 interpolated the bands from 800 k-points that symmetry leaves distinct, and misses further points near the edges by about 1 meV. The crystal's lattice planes lie up to 8.3 Å apart, so each k-point near a band edge was put on a line of 12 across the zone, at right angles to those planes. As a check, the sums were repeated with lines of half as many, and with a Fourier series that is smoother from one line to the next, each time with other random shifts. That changes the given tables of Seebeck coefficients and conductivities by 5% or less, with a coefficient's size taken as at least 86 μV/K and at most 500.", "A null Seebeck coefficient at one doping is where the Fermi level would lie over 0.5 eV beyond the gap, which wasn't calculated."]}, "run_times": {"this_property": ["r²SCAN single point, 2 runs (14 atoms): 8 s (48 k-points) and 19 s (180 k-points) on 4 vCPUs (AMD EPYC).", "r²SCAN single point with band energies (14 atoms, 48 k-points, bands at 96 k-points): 8 s on 16 vCPUs (AMD EPYC).", "r²SCAN single point with band energies, 2 runs (14 atoms, 48 k-points): 11 s (bands at 26 k-points) and 12 s (bands at 24 k-points) on 4 vCPUs (AMD EPYC).", "r²SCAN+SOC single point with band energies, 8 runs (14 atoms, 48 k-points): from 12 s (bands at 11 k-points) to 27 s (bands at 62 k-points) on 16 vCPUs (AMD EPYC), summing to 2.5 min.", "Gaussian-process model of a hybrid's correction to the bands, 3 runs: 1 to 2 s each on 4 vCPUs, summing to 4 s.", "HSE06+SOC single point with band energies, 2 runs (14 atoms, 18 k-points, light settings): 77 s (bands at 12 k-points) and 98 s (bands at 18 k-points) on 16 vCPUs (AMD EPYC).", "r²SCAN+SOC single point with band energies, 5 runs (14 atoms, 48 k-points, bands at 100 k-points): 54 to 71 s each on 16 vCPUs (Intel Xeon), summing to 5.5 min.", "BoltzTraP2, band interpolation and Boltzmann transport, 3 runs (14 atoms, 5 bands): from 14 s to 17 s (both of those: 800 irreducible k-points) on 4 vCPUs (AMD EPYC), summing to 46 s.", "BoltzTraP2, band interpolation and search for valleys (14 atoms, 5 bands, 306 irreducible k-points): 5 s on 4 vCPUs (AMD EPYC).", "Together these used 3.1 vCPU-hours."]}}